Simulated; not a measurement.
{"formula": "Mg2Au2Zn", "space_group": "P4/mbm", "property": "relaxed structure and formation energy", "method": {"name": "r²SCAN", "program": "our DFT code", "known_error": "On alloys and other crystals with few anions or none in our tests, it missed measured formation enthalpies by 0.05 eV per atom and volumes by 1.5% on average. Its competing phases and elements may have used any of our builds. Put on one zero, their energies agreed within 0.13 meV per atom in nine of ten, but about one magnetic run in fifty ended in another state."}, "notes": ["A learned potential took the relaxation's first steps, and DFT finished it. No distortion of lower symmetry was looked for, except any that an order of spins or orbitals brings, so the crystal may be unstable against one.", "The values with spin–orbit coupling rest on a further run, with no atom moved. All the others leave it out. In our tests on six compounds, our DFT code and VASP differed by 0.01 eV per atom on average in the coupling's effect on the formation energy.", "The hull is built from a list of measured and predicted phases of these elements, in the same method. Most of those were relaxed by a learned potential and then loosely by DFT, which in a few left the potential's cell as it was.", "In our tests the cohesive energies of 22 transition metals missed by 0.4 eV per atom on average, and a compound carries its elements' errors in proportion.", "The states at the Fermi level are averaged over about 0.1 eV.", "The formation energy is relative to hcp Mg, fcc Au and hcp Zn.", "Our list of phases has no other structure of this formula, so none was compared."], "structure": {"cell": {"a": 7.045, "c": 3.69}, "sites": [["Mg", "4g", 0.1561, 0.6561, 0], ["Au", "4h", 0.3534, 0.8534, 0.5], ["Zn", "2b", 0, 0, 0.5]], "relaxed_in": "r²SCAN", "before_relaxation": {"source": "a calculated one from the Alexandria database", "space_group": "P4/mbm", "cell": {"a": 7.166, "c": 3.675}, "sites": [["Mg", "4g", 0.156, 0.656, 0], ["Au", "4h", 0.3541, 0.8541, 0.5], ["Zn", "2b", 0, 0, 0.5]]}}, "values": {"formation_energy_eV_per_atom": -0.434, "energy_above_hull_meV_per_atom": 63, "cohesive_energy_eV_per_atom": 2.78, "band_gap_eV": 0.0, "states_at_fermi_level_per_eV_per_atom": 0.3, "unenhanced_sommerfeld_coefficient_mJ_per_K2_per_mol_of_atoms": 0.72, "density_g_per_cm3": 9.21, "volume_Å3_per_atom": 18.31, "magnetic_order": "none", "formation_energy_with_spin_orbit_eV_per_atom": -0.446, "band_gap_with_spin_orbit_eV": 0.0, "states_at_fermi_level_with_spin_orbit_per_eV_per_atom": 0.31, "dimensions_of_bonding": 3, "is_polar": false, "nearest_neighbours_Å": {"Au–Zn": 2.7, "Mg–Au": 2.7}, "neighbours": {"Mg": "6 Au (2 at 2.70 and 4 at 2.82 Å), 1 Mg at 3.11 Å and 4 Zn at 3.24 Å", "Au": "2 Zn at 2.70 Å, 6 Mg (2 at 2.70 and 4 at 2.82 Å) and 1 Au at 2.92 Å", "Zn": "4 Au at 2.70 Å and 8 Mg at 3.24 Å"}, "shortest_distances_of_other_pairs_Å": {"Zn–Zn": 3.69}, "lowest_mixture_of_other_formulas": [{"formula": "MgAuZn", "space_group": "Cmcm", "share_of_atoms": 0.6, "formation_energy_eV_per_atom": -0.421, "structure_is_from": "Alexandria"}, {"formula": "MgAu", "space_group": "Pm-3m", "share_of_atoms": 0.4, "formation_energy_eV_per_atom": -0.61, "structure_is_from": "the Materials Project"}], "energy_above_that_mixture_meV_per_atom": 63}, "notes_on_the_results": {"notes": ["No lower state came from starting with parallel spins."]}, "run_times": {"relaxation_and_ground_state": ["The learned potential PET-MAD, first guess at the structure, which DFT may not use (10 atoms): 11 s on 4 vCPUs (Intel Xeon).", "Our DFT code, r²SCAN single point, 5 runs (10 atoms): from 6 s (48 k-points, spin-polarised) to 15 s (450 k-points) on 4 vCPUs, summing to 50 s.", "Our DFT code, r²SCAN relaxation, 2 runs (10 atoms, 6 steps): 6 s (216 k-points) and 12 s (450 k-points) on 16 vCPUs (AMD EPYC).", "Our DFT code, r²SCAN single point with band energies (10 atoms, 224 k-points, bands at 138 k-points): 15 s on 16 vCPUs (Intel Xeon).", "Our DFT code, r²SCAN single point with density of states (10 atoms, 108 k-points, 864-point k-mesh for the density of states): 11 s on 4 vCPUs (AMD EPYC).", "Our DFT code, r²SCAN+SOC single point with density of states (10 atoms, 108 k-points, 864-point k-mesh for the density of states): 12 s on 16 vCPUs (AMD EPYC).", "Together these used 17 vCPU-minutes."]}}